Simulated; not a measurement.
{"formula": "Ba2SrAg3Bi4", "space_group": "P-4m2", "property": "plasma frequency and Fermi velocity", "method": {"name": "r²SCAN+rVV10", "program": "The DFT code and BoltzTraP2 26.3.1", "known_error": "In our tests on 28 metals, its plasma frequencies missed the measured ones by 13% in the median and were mostly too high, most of all in the magnets Fe and FeSn, at 1.7 and 2.6 times the measured."}, "notes": ["BoltzTraP2 interpolated the bands from 168 irreducible k-points. The sums over the Fermi surface are at 300 K, without spin–orbit coupling. The plasma frequency is Drude's, unscreened. All electrons are taken to have one mean free path λ, which isn't calculated. Correlations that make electrons heavier are left out."], "structure": {"cell": {"a": 4.99, "c": 12.725}, "sites": [["Ba", "2g", 0, 0.5, 0.2721], ["Sr", "1a", 0, 0, 0], ["Ag", "1b", 0.5, 0.5, 0], ["Ag", "2g", 0, 0.5, 0.6231], ["Bi", "1c", 0.5, 0.5, 0.5], ["Bi", "1d", 0, 0, 0.5], ["Bi", "2g", 0, 0.5, 0.8441]], "relaxed_in": "r²SCAN+rVV10", "starting_structure": "a calculated one from the Alexandria database"}, "values": {"plasma_frequency_eV": 3.68, "rms_fermi_velocity_1e5_m_per_s": 10.5, "resistivity_times_mean_free_path_1e-16_ohm_m2": 42.8, "lowest_plasma_frequency_eV": 0.66, "highest_plasma_frequency_eV": 4.48, "resistivity_times_mean_free_path_along_best_axis_1e-16_ohm_m2": 29.2, "resistivity_times_mean_free_path_along_worst_axis_1e-16_ohm_m2": 649}, "ground_state": {"method": "r²SCAN+rVV10", "program": "dft", "energy_above_hull_meV_per_atom": 74, "magnetic_order": "none"}, "notes_on_the_results": {"notes": ["The plasma frequency is 4.48 eV in the ab plane and 0.66 along c, with a root mean square of 3.68. On their own k-mesh, these sums have 0.15 states per eV and atom at the Fermi level.", "The resistivity times λ is 29.2 × 10⁻¹⁶ Ω m² in the ab plane and 649 along c, with a harmonic mean of 42.8."]}, "run_times": {"this_property": ["r²SCAN+rVV10 single point with band energies, 5 runs (10 atoms, 128 k-points): from 11 s (bands at 84 k-points) to 48 s (bands at 320 k-points) on 16 vCPUs (AMD EPYC), summing to 2.3 min.", "BoltzTraP2, band interpolation and Boltzmann transport, 3 runs (10 atoms, 3 bands): from 5 s (40 irreducible k-points) to 7 s (168 irreducible k-points) on 4 vCPUs (AMD EPYC), summing to 19 s.", "Together these used 39 vCPU-minutes."]}}